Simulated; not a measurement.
{"formula": "TlCuTcF6", "space_group": "P312", "property": "refractive index and optical absorption", "method": {"name": "r²SCAN by independent particles, moved to HSE06's gap, without excitons, local fields, phonons or spin–orbit coupling", "program": "dft", "known_error": "We have no test on magnets, and in our tests on 54 other crystals with direct gaps over 1.2 eV, it missed the refractive index measured below the gap by 3% on average."}, "notes": ["Spin–orbit coupling, which is left out, may change the gap and this spectrum.", "The onsets share the error of HSE06's gap. In our one test on a magnet of a 4d or 5d metal HSE06's gap was about 2 eV wider than the measured one, and in 44 magnetic insulators of 3d metals it missed by 0.7 eV on average.", "The remaining notes are on the crystal's structure and ground state.", "r²SCAN can choose the wrong magnetic order, or give one to a crystal that really has none."], "caution": "Some of these results are doubtful; see the notes after them.", "structure": {"cell": {"a": 5.596, "c": 5.865}, "sites": [["Tl", "1a", 0, 0, 0], ["Cu", "1d", "1/3", "2/3", 0.5], ["Tc", "1f", "2/3", "1/3", 0.5], ["F", "6l", 0.386, 0.0328, 0.6845]], "relaxed_in": "r²SCAN", "starting_structure": "a calculated one from the Alexandria database"}, "values": {"refractive_index_at_long_wavelengths": 1.8, "electronic_permittivity": 3.27, "refractive_index_at_589_nm": 1.18, "refractive_index_at_589_nm_by_polarisation": {"across c": 1.0, "along c": 1.52}, "birefringence_at_long_wavelengths": 0.241, "birefringence_at_589_nm": 0.52, "abbe_number": null, "onset_of_direct_absorption_at_1_per_μm_eV": 1.85, "onset_above_band_gap_eV": 0.0, "onset_of_direct_absorption_at_10_per_μm_eV": 1.89, "direct_absorption_at_589_nm_per_μm": 37, "efficiency_of_an_ideal_solar_cell_0.5_μm_thick_by_direct_absorption_percent": 18.3}, "ground_state": {"method": "r²SCAN", "program": "dft", "energy_above_hull_meV_per_atom": 98, "magnetic_order": "ferromagnetic", "kind_of_order_is_decided_in_this_method": false}, "notes_on_the_results": {"notes": ["Every transition is moved up by 1.40 eV, which makes the least direct gap 1.85 eV, as in HSE06. That is also its band gap.", "The transition across r²SCAN's least direct gap, at A, is weak: its Kane energy 2|p|²/m is 0.02 eV, as a mean over polarisations (0.04 across c and 0.00 along c). That is summed over the 2 transitions within about 0.03 eV of the lowest. No transition at that point up to 3.0 eV higher has a mean Kane energy of 1 eV. But absorption is strong just above that gap, so the transition across the least direct gap doesn't describe the edge.", "The polarisations' onsets lie close together: their spread, from where one reaches 1 per μm to where all do, is 0.06 eV.", "Up to 9 eV, the mean ε₂, smoothed by 0.1 eV, has 5 peaks, of which the lowest in energy and the most prominent are 5.0 at 2.0 eV, 0.67 at 2.6 eV, 1.1 at 5.8 eV and 3.7 at 7.9 eV.", "Light of 589 nm lies above the direct gap, so the index there is the real part of a complex one, which we haven't tested and which can change fast with the wavelength. The mean index doesn't rise from 656 nm to 486, where it is 2.90 and 1.60, so it has no Abbe number.", "The mean indices, the absorption, its onsets and the efficiency are from n and k averaged over the three principal polarisations, whose permittivities are the eigenvalues of the complex tensor. The electronic permittivity is the mean of those eigenvalues in the static limit, and so needn't be the mean index squared. At 589 nm the three polarisations have indices of 1.00, 1.00 and 1.52, and coefficients 4πk/λ of 54, 54 and 1.5 per μm. Where the polarisations differ much, a real film or powder can be far from their mean, depending on its grains' size and orientation. For the first and second polarisations, ε₁ is negative, and a flat face would reflect 62% of the light, so the coefficient says how fast light dies away inside the crystal, and not how much of a beam is absorbed. Strong transitions at lower photon energies push at least one polarisation's ε₁ near or below zero there. Local fields and those transitions' lifetimes would move and weaken that resonance, so the values at this wavelength are only rough.", "Sunlight (AM1.5G) offers 18.4 mA/cm² above the band gap of 1.85 eV, of which a film 500 nm thick on a mirror, with no reflection at its front, absorbs 13.0. With only the radiative loss of a perfect absorber with that gap, a film's efficiency would be 18.3%. That is as uncertain as the absorption near the edge.", "At photon energies where a polarisation has a negative ε₁ and an ε₂ under 0.05, it reflects light and hardly absorbs it, so its k counts as zero in the absorption, the onsets and the efficiency. That holds for a uniform film, and for these smeared lines, which have no far tails. Lines with tails could absorb much of that light, and so could a film of very fine grains, unless all three ε₁ are negative. Counting that k would raise the efficiency from 18.3 to 19.4%.", "The shift exceeds the gap that it corrects, so the strength of the absorption near the edge is uncertain. Where that absorption is strong, the index is uncertain too, even at long wavelengths. In a magnet one shift for all transitions is crude, and those within an ion's own shell, which colour many such crystals, are missing. With Tl, spin–orbit coupling could lower the edge by anything from almost nothing to about 1.2 eV, and no value from this spectrum is corrected for that. If p, d or f levels of Tl form a band edge, spin–orbit coupling mixes them, which can brighten a weak or forbidden transition, though not one that parity forbids.", "The remaining notes are on the crystal's structure and ground state.", "The magnetic order is undecided, since the lowest states are too close to rank with confidence.", "Without a U, the gap in r²SCAN of a compound with moments on an open d shell can be several times too narrow."]}, "run_times": {"this_property": ["HSE06 single point (9 atoms, 4×4×4 k-mesh, spin-polarised): 46 s on 16 vCPUs (Intel Xeon).", "r²SCAN single point with independent-particle optics (9 atoms, 392 k-points, 84 bands, k·p interpolation between the k-points, spin-polarised): 92 s on 4 vCPUs (Intel Xeon).", "r²SCAN single point with independent-particle optics (9 atoms, 392 k-points, 1 k-point for the optics, 17 empty bands, spin-polarised): 89 s on 4 vCPUs (Intel Xeon).", "Together these used 24 vCPU-minutes."]}}